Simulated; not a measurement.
{"formula": "CdScO(AsO4)", "space_group": "C2/c", "property": "orbital make-up of the electronic states", "method": {"name": "r²SCAN, with Löwdin's projections of the states", "program": "our DFT code", "known_error": "In our tests on 61 crystals, our DFT code and VASP agreed within 0.05 eV on a centre and 1 point on a share nine times in ten, but another choice of orbitals often changes a share by 10 to 60% of itself, and typically moves a centre by 0.1 eV, or by 0.3 for an early metal's d and 0.7 for a metal's p."}, "notes": ["Our DFT code projects the states on free atoms' orbitals, made orthogonal by Löwdin's method, and our own script averages over energy, so counts and shares are approximate.", "A shell's centre is the mean energy of the middle 80% of its filled states, over all its element's atoms, and its marks are the means around their 10% and 90% points. Its count includes its share of the bonds, so a formally empty shell has one too.", "What a shell has below the lowest energy that is counted, as in the 2s bands of N, O and F, is left out, so its count can be short.", "In our tests against measurement (in arXiv:1505.05245 and arXiv:2007.11150), r²SCAN put the d states of Zn and Cd 1.6 to 3.2 eV too high.", "Energies are from the valence-band top, and states are counted down to −12 eV, or −17 for Cd 4d and As 4s. A shell may have gaps between its marks, so its centre is a mean and needn't be a level. Weight in a distant band can pull a mark far out, and the centre too.", "The shares of the highest filled and the lowest empty state are means over any states that are degenerate with them. Those within 0.3 eV can differ, since a flatter band nearby can outweigh that state.", "The d shell of Sc is wide enough to take in part of the neighbours' states, so its weight in the filled states can be too high.", "The remaining notes are on the crystal's structure and ground state.", "The gap in r²SCAN is typically 20 to 30% too narrow, by our tests."], "caution": "Some of these results are doubtful; see the notes after them.", "values": {"filled_shells": {"Cd 4d": {"electrons_per_atom": 10.0, "centre_eV": -6.73, "lower_mark_eV": -6.9, "upper_mark_eV": -5.5}, "Sc 3d": {"electrons_per_atom": 1.2, "centre_eV": -2.66, "lower_mark_eV": -5.8, "upper_mark_eV": -0.5}, "As 4s": {"electrons_per_atom": 0.5, "centre_eV": -8.85, "lower_mark_eV": -9.0, "upper_mark_eV": -8.2}, "As 4p": {"electrons_per_atom": 1.2, "centre_eV": -5.16, "lower_mark_eV": -6.3, "upper_mark_eV": -3.6}, "O 2p": {"electrons_per_atom": 5.0, "centre_eV": -2.63, "lower_mark_eV": -5.9, "upper_mark_eV": -0.5}}, "shares_within_0.3_eV_of_the_valence_band_top_percent": {"O 2p": 93, "Sc 3d": 3, "Cd 4d": 1, "the rest": 2}, "shares_within_0.3_eV_of_the_conduction_band_bottom_percent": {"O 2p": 13, "As 4s": 6, "Sc 3d": 4, "Cd 4d": 1, "As 4p": 1, "the rest": 75}, "shares_of_the_highest_filled_state_percent": {"O 2p": 97, "Cd 4d": 1, "the rest": 2}, "shares_of_the_lowest_empty_state_percent": {"O 2p": 11, "As 4s": 6, "Sc 3d": 4, "Cd 4d": 1, "As 4p": 1, "the rest": 78}}, "structure": {"cell": {"a": 7.002, "b": 8.842, "c": 7.398, "beta": 113.65}, "sites": [["Cd", "4e", 0, 0.3226, 0.25], ["Sc", "4a", 0, 0, 0], ["As", "4e", 0, 0.6676, 0.25], ["O", "4e", 0, 0.086, 0.25], ["O", "8f", 0.1015, 0.2232, 0.6234], ["O", "8f", 0.1726, 0.4542, 0.9097]], "relaxed_in": "r²SCAN", "starting_structure": "a calculated one from the Alexandria database"}, "ground_state": {"method": "r²SCAN", "program": "our DFT code", "energy_above_hull_meV_per_atom": 28, "magnetic_order": "none"}, "notes_on_the_results": {"notes": ["The rest of the states lies in shells that aren't named, such as most elements' outer s, or in no orbital, as between the atoms. At the conduction-band bottom it is so large that the named shells are a poor description. Most metals' empty p shells aren't projected on, so their neighbours' counts and shares take in part of that weight."]}, "run_times": {"this_property": ["Our DFT code, r²SCAN single point with density of states (16 atoms, 100 k-points, 968-point k-mesh for the density of states): 39 s on 16 vCPUs (Intel Xeon)."]}}